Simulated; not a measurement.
{"formula": "Ba4GeI3", "space_group": "P2/c", "property": "relaxed structure and formation energy", "method": {"name": "r²SCAN+rVV10", "program": "dft"}, "notes": ["A learned potential took the relaxation's first steps, and DFT finished it. No distortion of lower symmetry was looked for, except any that an order of spins or orbitals brings, so the crystal may be unstable against one.", "The values with spin–orbit coupling rest on a further run, with no atom moved. All the others leave it out.", "The hull is built from a list of measured and predicted phases of these elements, in the same method. Most of those were relaxed by a learned potential and then loosely by DFT, which in a few left the potential's cell as it was.", "The states at the Fermi level are averaged over about 0.1 eV.", "A label such as Ba1 counts that element's sites, in the structure's order.", "The formation energy is relative to bcc Ba, diamond Ge and solid I₂.", "Our list of phases has no other structure of this formula, so none was compared."], "structure": {"cell": {"a": 8.608, "b": 9.878, "c": 8.503, "beta": 109.35}, "sites": [["Ba", "4g", 0.2197, 0.1068, 0.0024], ["Ba", "4g", 0.2306, 0.3566, 0.4779], ["Ge", "2e", 0, 0.1322, 0.25], ["I", "2e", 0, 0.6255, 0.25], ["I", "2f", 0.5, 0.3796, 0.25], ["I", "2f", 0.5, 0.8683, 0.25]], "relaxed_in": "r²SCAN+rVV10", "before_relaxation": {"source": "a calculated one from the Alexandria database", "space_group": "P2/c", "cell": {"a": 8.779, "b": 10.045, "c": 8.612, "beta": 109.24}, "sites": [["Ba", "4g", 0.2165, 0.1058, 0.002], ["Ba", "4g", 0.2282, 0.3524, 0.4751], ["Ge", "2e", 0, 0.1293, 0.25], ["I", "2e", 0, 0.6236, 0.25], ["I", "2f", 0.5, 0.3808, 0.25], ["I", "2f", 0.5, 0.8688, 0.25]]}}, "values": {"formation_energy_eV_per_atom": -1.484, "energy_above_hull_meV_per_atom": 3, "cohesive_energy_eV_per_atom": 3.65, "band_gap_eV": 0.0, "states_at_fermi_level_per_eV_per_atom": 0.35, "unenhanced_sommerfeld_coefficient_mJ_per_K2_per_mol_of_atoms": 0.83, "density_g_per_cm3": 4.88, "volume_Å3_per_atom": 42.63, "magnetic_order": "none", "formation_energy_with_spin_orbit_eV_per_atom": -1.474, "band_gap_with_spin_orbit_eV": 0.0, "states_at_fermi_level_with_spin_orbit_per_eV_per_atom": 0.35, "dimensions_of_bonding": 3, "is_polar": false, "nearest_neighbours_Å": {"Ba–Ge": 3.17, "Ba–I": 3.48}, "neighbours": {"Ba1": "2 Ge at 3.27 and 3.33 Å and 4 I (2 at 3.53, 1 at 3.73 and 1 at 3.76 Å)", "Ba2": "1 Ge at 3.17 Å and 5 I at 3.48 to 3.74 Å", "Ge": "6 Ba (2 at 3.17, 2 at 3.27 and 2 at 3.33 Å) [octahedron, angles 82 to 94°]", "I1": "6 Ba (2 at 3.49, 2 at 3.52 and 2 at 3.53 Å)", "I2": "6 Ba (2 at 3.49, 2 at 3.74 and 2 at 3.76 Å)", "I3": "6 Ba (2 at 3.48, 2 at 3.53 and 2 at 3.73 Å)"}, "lowest_mixture_of_other_formulas": [{"formula": "Ba6GeI5", "space_group": "C2/m", "share_of_atoms": 0.5, "formation_energy_eV_per_atom": -1.532, "structure_is_from": "Alexandria"}, {"formula": "Ba3GeI2", "space_group": "Fddd", "share_of_atoms": 0.5, "formation_energy_eV_per_atom": -1.441, "structure_is_from": "the Materials Project"}], "energy_above_that_mixture_meV_per_atom": 3}, "notes_on_the_results": {"notes": ["Through its 4 I, Ba1 shares edges with 5 Ba, and corners with 10 Ba (Ba–I–Ba 81 to 176°). Through its 5 I, Ba2 shares edges with 8 Ba, and corners with 9 Ba (Ba–I–Ba 81 to 176°). That count leaves out Ge.", "The relaxed crystal is itself among the listed phases, one from Alexandria.", "No moments survive from a start with parallel spins."], "on_the_method": {"known_error": "On compounds with a large volume per atom in our tests, it missed measured formation enthalpies by 0.06 eV per atom and volumes by 1.7% on average. Its competing phases and elements may have used any of our builds. Put on one zero, their energies agreed within 0.13 meV per atom in nine of ten, but about one magnetic run in fifty ended in another state."}}, "run_times": {"relaxation_and_ground_state": ["The learned potential PET-MAD, first guess at the structure, which DFT may not use (16 atoms): 10 s on 4 vCPUs (AMD EPYC).", "r²SCAN+rVV10 single point, 3 runs (16 atoms): from 11 s (48 k-points, light settings) to 18 s (48 k-points, spin-polarised, light settings) on 16 vCPUs (Intel Xeon), summing to 44 s.", "r²SCAN+rVV10 relaxation, 2 runs (16 atoms): 37 s (128 k-points, 4 steps) and 52 s (60 k-points, 6 steps) on 16 vCPUs (Intel Xeon).", "r²SCAN+rVV10 single point with band energies (16 atoms, 72 k-points, bands at 120 k-points): 48 s on 16 vCPUs (Intel Xeon).", "r²SCAN+rVV10 single point with density of states (16 atoms, 36 k-points, 288-point k-mesh for the density of states): 22 s on 16 vCPUs (Intel Xeon).", "r²SCAN+rVV10+SOC single point with density of states (16 atoms, 36 k-points, 288-point k-mesh for the density of states): 81 s on 16 vCPUs (Intel Xeon).", "Together these used 76 vCPU-minutes."]}}